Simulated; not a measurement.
{"material": "amorphous SiO₂/largely crystalline HfO₂ with an oxide layer of 75% Mo and 25% Ti", "family": "dipole layers between amorphous silica and largely crystalline hafnia", "design": {"dopant": "Mo", "codopant": "Ti", "share": 25}, "added_cations_1e14_per_cm2": {"Mo": 5.44, "Ti": 1.81}, "method": "Learned potentials made this structure. NEP89 quenched the two films, and PET-MAD relaxed them, and then, with every mass set to 25 u, melted the middle of the stack at 5000 K, held it at 3200 K for 4.5 ps, cooled it to 1400 K in 9 ps and then to 100 K, and relaxed it. r²SCAN at 500 eV (PAW, Γ point, dipole correction) then relaxed it for up to 12 steps, towards 0.12 eV/Å. Atoms tagged 0 stayed where the potentials put them, and those tagged 2 moved as one body. The undoped stacks' and crystalline oxides' values were calculated beforehand in the DFT code, with the same PAW files. A threshold shift is the vacuum step of a blank, which is the same stack with a layer of HfO₂, less this stack's.", "check_against_measurements": "This method missed its check: for six elements, differences between mean shifts were 0.32 V off, where 0.25 was allowed and predicting no change gives 0.44. That supports a large change's direction, and not its size. The other quantities are unchecked. No measured shift was compared for Mo. Measured with Ti alone, in other stacks: about +0.25 V for 1 nm of its oxide (Maeng et al., Applied Physics Letters 96, 082905, 2010).", "limits": "There is no silicon channel, gate metal or fixed charge, and the layer was put at the interface by hand. The potentials have no explicit long-range electrostatics. PET-MAD's energies favour large dipoles more than r²SCAN's do, so it probably exaggerates differences between layers. The slab's free faces can set its gap. The melt's height is fixed by an assumed volume for each oxide, which the added thickness mostly repeats.", "note": "This is one small glass. Its step scatters from glass to glass by 0.6 to 1.2 V, depending on the layer, so only the mean of many is a prediction. A state's shares are as the DFT code divides it among the atoms, and another division would give other shares.", "zero_of_the_shifts": "The blank only adds HfO₂ to HfO₂, which should shift nothing, yet its vacuum step lies 0.26 ± 0.05 V from that of the stack with no layer, for an unknown cause. So the zero of these shifts is unsure by about that much, and those from the blank were mostly more negative than the measured ones.", "threshold_shift_of_all_cells_V": {"mean": -0.298, "standard_error": 0.073, "cells": 119, "mean_from_the_stack_with_no_layer": -0.015}, "r2SCAN": {"vacuum_step_hafnia_less_silica_eV": 0.267, "slab_gap_eV": 1.494, "highest_filled_state_shares": {"Si": 0.0, "O": 0.93, "Hf": 0.07, "Mo": 0.0, "Ti": 0.0}, "lowest_empty_state_shares": {"Si": 0.01, "O": 0.4, "Hf": 0.0, "Mo": 0.54, "Ti": 0.05}, "threshold_shift_V": -2.108, "largest_force_left_eV_per_angstrom": 0.091, "dopants": {"Mo": {"effective_coordination_number": 3.81, "oxygen_bond_angstrom": 1.781, "share_of_its_oxygens_on_Si": 0.09, "share_of_its_oxygens_on_Hf": 0.48}, "Ti": {"effective_coordination_number": 4.28, "oxygen_bond_angstrom": 1.874, "share_of_its_oxygens_on_Si": 0.25, "share_of_its_oxygens_on_Hf": 0.5}}, "Si_O_Si_bridges": 46, "oxygens_on_one_Si": 4, "O_O_bonds": 0}, "structure_from_the_learned_potentials": {"cell_angstrom": [10.5, 10.5, 30.0], "elements": "Si O O O O Si Si O O O Si O Si O O Si Si O Si Si O O O O O O O Si O O Si O O O O O O O Si O Si Si O O Si O Si O O O O Si O O O O Si O O O Si O O Si O O Si O O Si Si Si O O O O Hf O O Hf Hf O O O O O Hf O O O O O Hf O O O Hf O O O O O O Hf O O Hf Hf Hf O O O O O Hf O O Hf Hf Hf O O Hf O O Hf O O O O Hf Hf O O Hf O Hf O Hf Hf O Hf Hf O Mo O O O O Mo Ti Mo Ti Mo O Mo Mo O O O O O O O O O O O O O O O O O", "tags": "111110100100100011010101010011010011110010011010100100100001111001011011112111211211121112121122212211112122121221111112222221212122112222122222111111111111111111111111111111", "positions_angstrom": [[10.464, 3.876, 13.544], [6.907, 9.164, 12.012], [1.428, 2.337, 10.787], [1.918, 5.578, 19.281], [9.204, 4.824, 13.1], [1.683, 9.349, 5.732], [9.19, 6.826, 9.436], [3.358, 4.165, 8.327], [4.925, 0.256, 5.489], [8.208, 7.939, 10.102], [9.61, 0.079, 5.916], [5.833, 0.377, 7.956], [1.885, 3.844, 11.092], [0.012, 7.313, 8.608], [5.95, 8.423, 5.16], [5.747, 9.278, 8.226], [7.512, 2.186, 9.715], [3.738, 8.38, 11.614], [7.364, 8.308, 6.004], [4.795, 2.944, 10.582], [2.105, 6.207, 7.575], [0.42, 6.822, 13.084], [8.967, 1.576, 5.738], [0.664, 4.573, 14.829], [4.511, 8.769, 7.28], [5.316, 8.794, 9.677], [7.072, 8.589, 7.587], [4.584, 9.181, 5.686], [4.382, 3.245, 14.614], [9.919, 2.392, 13.313], [1.116, 0.447, 8.037], [3.564, 3.992, 11.235], [8.209, 4.13, 6.428], [3.106, 8.949, 5.008], [8.221, 7.088, 12.601], [2.371, 0.139, 11.951], [6.891, 0.769, 10.298], [5.391, 2.854, 12.1], [8.014, 2.541, 6.66], [8.266, 6.064, 8.328], [7.305, 7.742, 11.445], [0.682, 6.831, 7.203], [0.907, 7.991, 6.125], [8.652, 2.554, 10.842], [6.602, 0.215, 11.816], [1.533, 2.036, 8.022], [9.104, 1.622, 12.138], [8.243, 2.182, 8.232], [1.557, 4.93, 9.936], [2.145, 10.183, 7.043], [6.48, 2.259, 6.252], [1.203, 0.728, 11.011], [10.131, 0.107, 7.473], [10.202, 5.732, 6.547], [6.17, 5.133, 13.63], [7.892, 6.78, 5.835], [8.597, 5.654, 6.778], [3.987, 2.076, 7.062], [8.492, 9.428, 5.596], [9.7, 6.0, 10.752], [3.693, 9.814, 12.404], [3.724, 6.509, 9.666], [6.173, 3.185, 9.707], [5.31, 1.259, 6.693], [0.48, 10.253, 5.038], [3.818, 2.026, 9.65], [3.064, 2.584, 8.26], [1.268, 10.48, 9.575], [5.934, 6.862, 11.173], [2.675, 5.5, 8.895], [4.613, 7.58, 10.511], [9.579, 6.242, 12.369], [9.071, 0.486, 19.145], [2.845, 2.737, 17.882], [1.945, 9.328, 23.178], [3.671, 5.819, 17.67], [8.669, 1.45, 20.948], [9.4, 8.165, 18.979], [8.944, 9.328, 23.176], [3.855, 9.432, 19.475], [1.942, 6.897, 20.879], [3.696, 9.002, 24.99], [3.686, 7.977, 20.964], [1.83, 8.116, 18.983], [0.174, 5.542, 21.225], [1.941, 1.355, 22.976], [0.268, 9.658, 19.518], [2.09, 0.114, 19.449], [3.655, 5.404, 21.217], [5.444, 4.076, 23.176], [7.076, 2.72, 21.108], [8.945, 4.08, 23.18], [5.642, 6.958, 20.862], [7.324, 7.956, 21.096], [3.694, 1.309, 24.931], [0.193, 6.561, 24.941], [3.696, 10.441, 23.46], [1.183, 4.224, 12.471], [7.195, 6.56, 24.936], [1.946, 4.08, 23.175], [5.165, 7.684, 15.544], [7.119, 0.255, 21.357], [3.73, 0.144, 21.367], [5.407, 1.54, 20.77], [0.197, 3.75, 24.99], [7.239, 5.419, 21.361], [5.444, 7.855, 24.566], [0.194, 10.443, 23.461], [7.192, 4.152, 19.688], [7.193, 3.75, 24.992], [5.46, 8.174, 19.199], [0.194, 9.003, 24.99], [8.942, 1.356, 22.98], [0.259, 8.193, 21.036], [5.405, 6.945, 17.602], [7.668, 2.757, 18.088], [1.509, 3.175, 20.036], [0.077, 4.497, 19.245], [8.962, 6.948, 20.844], [8.944, 7.856, 24.567], [8.946, 6.607, 22.982], [3.696, 6.56, 24.938], [5.444, 2.604, 24.566], [5.442, 1.355, 22.98], [0.194, 1.31, 24.933], [3.48, 4.057, 19.621], [7.193, 9.001, 24.991], [0.152, 0.438, 21.222], [5.442, 6.603, 22.983], [10.34, 3.198, 17.582], [8.945, 2.604, 24.566], [1.944, 7.857, 24.57], [7.421, 7.456, 17.298], [5.876, 5.735, 19.223], [0.195, 5.195, 23.467], [5.446, 9.326, 23.174], [3.695, 5.193, 23.465], [7.195, 1.308, 24.937], [2.08, 1.472, 20.936], [7.195, 5.192, 23.464], [1.943, 6.607, 22.985], [1.945, 2.604, 24.562], [7.196, 10.442, 23.463], [3.694, 3.75, 24.99], [4.348, 9.272, 15.694], [7.731, 0.976, 12.723], [5.667, 10.289, 15.795], [9.273, 3.193, 20.092], [8.784, 1.108, 16.213], [1.974, 1.492, 16.925], [2.138, 6.794, 17.637], [9.204, 7.281, 17.339], [1.642, 6.02, 14.262], [4.653, 4.216, 13.292], [2.004, 6.951, 15.697], [9.128, 1.814, 17.688], [7.409, 4.987, 15.177], [3.572, 9.456, 13.978], [7.903, 3.384, 15.207], [1.538, 2.134, 15.424], [5.064, 0.424, 19.189], [3.687, 2.665, 21.115], [0.502, 0.621, 17.628], [9.867, 8.47, 16.36], [5.33, 3.266, 19.411], [3.097, 0.165, 16.458], [3.358, 5.487, 13.497], [3.802, 8.477, 17.416], [6.255, 5.186, 16.469], [8.771, 5.622, 19.205], [8.779, 5.983, 15.688], [10.204, 0.531, 11.607], [0.26, 6.116, 17.597], [5.0, 0.268, 12.145]]}, "structure_after_r2SCAN": {"cell_angstrom": [10.5, 10.5, 30.0], "elements": "Si O O O O Si Si O O O Si O Si O O Si Si O Si Si O O O O O O O Si O O Si O O O O O O O Si O Si Si O O Si O Si O O O O Si O O O O Si O O O Si O O Si O O Si O O Si Si Si O O O O Hf O O Hf Hf O O O O O Hf O O O O O Hf O O O Hf O O O O O O Hf O O Hf Hf Hf O O O O O Hf O O Hf Hf Hf O O Hf O O Hf O O O O Hf Hf O O Hf O Hf O Hf Hf O Hf Hf O Mo O O O O Mo Ti Mo Ti Mo O Mo Mo O O O O O O O O O O O O O O O O O", "tags": "111110100100100011010101010011010011110010011010100100100001111001011011112111211211121112121122212211112122121221111112222221212122112222122222111111111111111111111111111111", "positions_angstrom": [[10.437, 3.836, 13.53], [6.89, 9.159, 12.001], [1.394, 2.313, 10.766], [1.908, 5.446, 19.175], [9.177, 4.763, 13.037], [1.683, 9.349, 5.732], [9.183, 6.828, 9.44], [3.358, 4.165, 8.327], [4.925, 0.256, 5.489], [8.197, 7.936, 10.1], [9.61, 0.079, 5.916], [5.833, 0.377, 7.956], [1.856, 3.816, 11.076], [0.012, 7.313, 8.608], [5.95, 8.423, 5.16], [5.747, 9.278, 8.226], [7.494, 2.182, 9.71], [3.678, 8.386, 11.546], [7.364, 8.308, 6.004], [4.778, 2.916, 10.568], [2.105, 6.207, 7.575], [0.38, 6.784, 13.039], [8.967, 1.576, 5.738], [0.627, 4.544, 14.805], [4.511, 8.769, 7.28], [5.322, 8.793, 9.668], [7.072, 8.589, 7.587], [4.584, 9.181, 5.686], [4.313, 3.188, 14.564], [9.902, 2.352, 13.291], [1.116, 0.447, 8.037], [3.535, 3.944, 11.225], [8.209, 4.13, 6.428], [3.106, 8.949, 5.008], [8.188, 7.047, 12.581], [2.318, 0.125, 11.952], [6.888, 0.754, 10.274], [5.392, 2.829, 12.068], [8.014, 2.541, 6.66], [8.266, 6.064, 8.328], [7.284, 7.733, 11.443], [0.682, 6.831, 7.203], [0.907, 7.991, 6.125], [8.619, 2.561, 10.838], [6.568, 0.206, 11.794], [1.533, 2.036, 8.022], [9.062, 1.607, 12.127], [8.243, 2.182, 8.232], [1.553, 4.914, 9.921], [2.145, 10.183, 7.043], [6.48, 2.259, 6.252], [1.158, 0.709, 11.007], [10.131, 0.107, 7.473], [10.202, 5.732, 6.547], [6.126, 5.083, 13.601], [7.892, 6.78, 5.835], [8.597, 5.654, 6.778], [3.987, 2.076, 7.062], [8.492, 9.428, 5.596], [9.678, 5.973, 10.728], [3.652, 9.801, 12.375], [3.728, 6.503, 9.647], [6.144, 3.164, 9.67], [5.31, 1.259, 6.693], [0.48, 10.253, 5.038], [3.799, 1.999, 9.638], [3.064, 2.584, 8.26], [1.254, 10.466, 9.564], [5.909, 6.862, 11.161], [2.675, 5.5, 8.895], [4.6, 7.585, 10.497], [9.542, 6.198, 12.349], [9.069, 0.376, 19.024], [2.816, 2.629, 17.778], [1.904, 9.195, 23.076], [3.614, 5.72, 17.502], [8.642, 1.319, 20.853], [9.353, 8.056, 18.886], [8.902, 9.195, 23.075], [3.817, 9.32, 19.41], [1.9, 6.767, 20.792], [3.654, 8.868, 24.889], [3.624, 7.851, 20.888], [1.778, 7.985, 18.885], [0.131, 5.41, 21.101], [1.9, 1.222, 22.875], [0.238, 9.538, 19.434], [2.048, -0.016, 19.35], [3.622, 5.276, 21.119], [5.403, 3.943, 23.075], [7.053, 2.592, 20.99], [8.904, 3.946, 23.078], [5.581, 6.805, 20.774], [7.268, 7.812, 20.979], [3.653, 1.176, 24.829], [0.152, 6.428, 24.839], [3.655, 10.307, 23.358], [1.155, 4.189, 12.45], [7.154, 6.426, 24.834], [1.904, 3.946, 23.073], [5.135, 7.566, 15.454], [7.098, 0.129, 21.24], [3.695, 0.018, 21.258], [5.388, 1.4, 20.673], [0.156, 3.617, 24.888], [7.198, 5.285, 21.242], [5.403, 7.722, 24.465], [0.152, 10.309, 23.359], [7.147, 4.013, 19.568], [7.152, 3.617, 24.89], [5.388, 8.018, 19.113], [0.152, 8.87, 24.888], [8.901, 1.223, 22.878], [0.215, 8.066, 20.941], [5.354, 6.808, 17.516], [7.657, 2.661, 17.935], [1.479, 3.05, 19.95], [0.052, 4.36, 19.156], [8.902, 6.813, 20.755], [8.902, 7.723, 24.465], [8.904, 6.474, 22.881], [3.655, 6.426, 24.837], [5.403, 2.471, 24.464], [5.401, 1.222, 22.878], [0.153, 1.176, 24.831], [3.468, 3.917, 19.536], [7.151, 8.868, 24.889], [0.119, 0.311, 21.121], [5.401, 6.47, 22.881], [10.365, 3.056, 17.48], [8.903, 2.471, 24.464], [1.902, 7.724, 24.468], [7.364, 7.305, 17.23], [5.786, 5.576, 19.124], [0.154, 5.061, 23.366], [5.404, 9.193, 23.072], [3.654, 5.06, 23.363], [7.154, 1.175, 24.835], [2.047, 1.35, 20.845], [7.154, 5.058, 23.363], [1.902, 6.474, 22.884], [1.903, 2.471, 24.46], [7.154, 10.309, 23.361], [3.653, 3.617, 24.888], [4.354, 9.175, 15.65], [7.68, 0.979, 12.701], [5.7, 10.152, 15.775], [9.243, 3.056, 19.965], [8.809, 0.988, 16.104], [1.957, 1.404, 16.793], [2.075, 6.67, 17.563], [9.146, 7.146, 17.28], [1.605, 5.986, 14.216], [4.605, 4.177, 13.265], [1.94, 6.942, 15.611], [9.121, 1.7, 17.583], [7.352, 4.854, 15.144], [3.584, 9.409, 13.926], [7.87, 3.256, 15.094], [1.554, 2.054, 15.278], [5.048, 0.275, 19.094], [3.662, 2.533, 21.006], [0.512, 0.501, 17.484], [9.783, 8.31, 16.253], [5.306, 3.101, 19.302], [3.113, 0.091, 16.373], [3.334, 5.454, 13.447], [3.764, 8.38, 17.323], [6.216, 5.0, 16.451], [8.728, 5.498, 19.074], [8.729, 5.839, 15.618], [10.145, 0.514, 11.557], [0.217, 6.0, 17.512], [4.956, 0.25, 12.061]]}, "run_times": ["melt and quench of 2 cells with the learned potential PET-MAD, 64 runs (174 atoms): 2,381 to 6,620 s each on 4 vCPUs (AMD EPYC, Intel Xeon).", "r²SCAN relaxation, 127 runs (174 atoms): 99 to 1,526 s each on 16 vCPUs (AMD EPYC, Intel Xeon).", "HSE06 single point, 4 runs (174 atoms): 614 to 946 s each on 16 vCPUs (AMD EPYC, Intel Xeon)."]}